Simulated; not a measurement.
{"formula": "CaSi2", "space_group": "I4_1/amd", "property": "Seebeck coefficient against doping and temperature", "of": {"carriers": "holes"}, "method": {"name": "Boltzmann equation at a constant relaxation time, on HSE06's bands with spin–orbit coupling, as our own script fitted them to its levels and r²SCAN's", "program": "The DFT code and BoltzTraP2 26.3.1", "known_error": "In our tests on five undoped semimetals at 300 K, it had the wrong sign in two, and missed the measured coefficients by 8 to 79 μV/K, while it gave another, Fe₂VAl, a false gap of about 1 eV. In later tests with the DFT code on ScAs and WSi₂, whose bands overlap by over 1 eV, it had the right signs, and missed their small coefficients by up to 7 μV/K. Our only test on a doped crystal whose bands overlap by over 0.1 eV in r²SCAN was Cu₃SbSe₄, which is really a semiconductor, and there it missed measured coefficients by up to 370 μV/K."}, "notes": ["Each mass is that of one parabolic band with as many holes and the same conductivity or Seebeck coefficient. Those are of the holes alone, and count the undoped crystal's own among them.", "The values without an axis are for grains of all orientations side by side.", "While one sign of carrier conducts, the coefficient depends on how the relaxation time changes with energy, and not on its length. The second set of values has scattering in proportion to the density of states, which in doped crystals missed measurements by more, nearly always falling short, and sometimes had the wrong sign. Among undoped semimetals it had the measured sign in CoSi, NbP, NbAs, TaAs and ScAs, but on r²SCAN's bands not in Fe₂VAl.", "Doping only moves the Fermi level in the static crystal's bands, which is crude at 10²¹ per cm³. Phonon drag and polarons are left out, and whether the crystal can be so doped or so heated isn't calculated.", "The remaining notes are on the crystal's structure and ground state.", "A real form can lie above another if it is made at high pressure or temperature. DFT can also misrank two forms, as r²SCAN puts rutile above anatase, and hcp Co above bcc."], "caution": "Some of these results are doubtful; see the notes after them.", "structure": {"origin_choice": 2, "cell": {"a": 4.261, "c": 13.516}, "sites": [["Ca", "4a", 0, 0.75, 0.125], ["Si", "8e", 0, 0.25, 0.2902]], "relaxed_in": "r²SCAN", "starting_structure": "a calculated one from the Materials Project"}, "values": {"seebeck_coefficient_microvolt_per_K": null}, "ground_state": {"method": "r²SCAN", "program": "dft", "energy_above_hull_meV_per_atom": 24, "magnetic_order": "none"}, "notes_on_the_results": {"notes": ["The interpolation misses further points by about 13 meV, which is more than our check allows. So the figures are only a guide, and aren't counted as this crystal's values.", "The bands are r²SCAN's, corrected by a fit to HSE06's own levels at 80 k-points. Near the edges the fit misses a point that is left out of it by about 9 meV, on average.", "The bands have an overlap of 1.37 eV, against an overlap of 1.19 eV in r²SCAN with spin–orbit coupling. A narrow gap or an overlap can change much with the method, and these results with it.", "Within 0.3 eV of their top, the valence bands have maxima at a point near k = (0.19, 0, 0) (4 valleys) and at a point near k = (0.21, 0.21, 0.08) (4 valleys, 0.10 eV lower). Here k is in the reciprocal axes of the conventional cell. Valleys with a barrier of under 15 meV between them count as one.", "BoltzTraP2 interpolated the bands from 688 k-points that symmetry leaves distinct, and misses further points in and around the overlap by about 13 meV.", "If the real crystal has a gap, even HSE06 may leave it too narrow or closed, since the structure was relaxed without one, which can move the bonds that set it.", "The undoped crystal's own electrons and holes change the coefficient by 10 μV/K or more up to 10²¹ per cm³ at 300 K, up to 10²¹ at 600 K and up to 10²¹ at 900 K, and the second set's often at heavier doping and lower temperature too. Those values, of which some even have their sign reversed, hang on the overlap, and on giving electrons and holes the same relaxation time.", "The undoped values hang on the overlap, and the coefficient above all on the assumption that electrons and holes have the same relaxation time.", "The highest power factor is sought among the dopings of 10¹⁷ to 10²¹ per cm³ that give the coefficient the carriers' own sign, and leave the Fermi level within 0.5 eV of the overlap. At 300 K it is still rising at one of those limits. At 600 and 900 K there is no such doping. At 300 K its coefficient is under 100 μV/K in size, so the carriers' own conduction of heat would leave a poor thermoelectric.", "The remaining notes are on the crystal's structure and ground state.", "The crystal lies 24 meV per atom above another structure of this formula, one from the Materials Project in space group R-3m."]}, "run_times": {"this_property": ["r²SCAN+SOC single point with band energies, 7 runs (6 atoms, 400 k-points): from 6 s (bands at 12 k-points) to 15 s (bands at 266 k-points) on 16 vCPUs, summing to 62 s.", "Gaussian-process model of a hybrid's correction to the bands, 4 runs: 1 to 2 s each on 4 vCPUs (AMD EPYC), summing to 7 s.", "HSE06+SOC single point with band energies, 3 runs (6 atoms, 75 k-points, light settings): from 20 s to 72 s (both of those: bands at 20 k-points) on 16 vCPUs, summing to 1.9 min.", "BoltzTraP2, band interpolation and Boltzmann transport (6 atoms, 8 bands, 688 irreducible k-points): 22 s on 4 vCPUs (AMD EPYC).", "BoltzTraP2, band interpolation and search for valleys (6 atoms, 8 bands, 688 irreducible k-points): 16 s on 4 vCPUs (AMD EPYC).", "Together these used 50 vCPU-minutes."]}}